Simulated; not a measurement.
{"formula": "C15H20N2O2", "space_group": "C2", "property": "refractive index and optical absorption", "method": {"name": "r²SCAN+rVV10 by independent particles, moved to HSE06's gap, without excitons, local fields, phonons or spin–orbit coupling", "program": "dft", "known_error": "In our tests on three crystals of molecules or rare-gas atoms the refractive index was 6 to 9% too high, partly because their relaxed cells are denser than the measured ones."}, "notes": ["Local fields, which are strong in a molecule or a molecular ion, would lower the index most along its bonds, and can halve the birefringence, though they hardly changed a carbonate's.", "The onsets rest on HSE06's gap, which is too narrow in such crystals, and leave out excitons, which lower a real edge and so take back much of that error, or reverse it. In our two tests, that gap lay 0.3 and 0.4 eV above the measured edge of absorption.", "Coordinates of k are in the reciprocal axes of the conventional cell.", "The remaining notes are on the crystal's structure and ground state.", "In a crystal of molecules, the gap in r²SCAN+rVV10 was typically 35 to 45% narrower than by G₀W₀ in our tests."], "structure": {"cell": {"a": 14.192, "b": 11.863, "c": 8.654, "beta": 113.62}, "sites": [["C", "4c", 0.0851, 0, 0.2336], ["C", "4c", 0.0937, 0.7966, 0.3305], ["C", "4c", 0.1172, 0.2909, 0.4627], ["C", "4c", 0.1504, 0.308, 0.057], ["C", "4c", 0.146, 0.8935, 0.2859], ["C", "4c", 0.1707, 0.2785, 0.3461], ["C", "4c", 0.1668, 0.6993, 0.4271], ["C", "4c", 0.1738, 0.0469, 0.7928], ["C", "4c", 0.1943, 0.2789, 0.6475], ["C", "4c", 0.1922, 0.7329, 0.7341], ["C", "4c", 0.2308, 0.7376, 0.6076], ["C", "4c", 0.2406, 0.6773, 0.343], ["C", "4c", 0.2582, 0.3841, 0.7046], ["C", "4c", 0.2486, 0.7663, 0.8971], ["C", "4c", 0.251, 0.577, 0.2815], ["H", "4c", 0.0074, 0.9836, 0.1394], ["H", "4c", 0.0341, 0.7617, 0.215], ["H", "4c", 0.0396, 0.3338, 0.1497], ["H", "4c", 0.0497, 0.5882, 0.3149], ["H", "4c", 0.0571, 0.2262, 0.4318], ["H", "4c", 0.0826, 0.4907, 0.905], ["H", "4c", 0.0529, 0.8269, 0.4071], ["H", "4c", 0.0958, 0.5954, 1.0163], ["H", "4c", 0.0791, 0.3732, 0.4417], ["H", "4c", 0.0783, 0.6051, 0.5163], ["H", "4c", 0.0763, 0.0384, 0.3423], ["H", "4c", 0.1152, 0.7016, 0.7059], ["H", "4c", 0.1224, 0.061, 0.1822], ["H", "4c", 0.1257, 0.1175, 0.7971], ["H", "4c", 0.1233, 0.979, 0.7195], ["H", "4c", 0.1502, 0.2687, 0.7247], ["H", "4c", 0.2031, 0.5089, 0.2936], ["H", "4c", 0.2212, 0.4561, 0.7348], ["H", "4c", 0.2174, 0.7626, 0.9924], ["H", "4c", 0.2128, 0.0143, 0.9214], ["O", "4c", 0.0726, 0.5726, 0.8997], ["O", "4c", 0.0917, 0.3433, 0.9119], ["N", "4c", 0.1092, 0.5976, 0.4297], ["N", "4c", 0.1159, 0.3102, 0.1841]], "relaxed_in": "r²SCAN+rVV10", "starting_structure": "a measured one from the Crystallography Open Database"}, "values": {"refractive_index_at_long_wavelengths": 1.71, "electronic_permittivity": 2.91, "refractive_index_at_589_nm": 1.74, "refractive_index_at_589_nm_by_polarisation": {"along b": 1.66, "at 47° from a": 1.77, "at 23° from c": 1.8}, "birefringence_at_long_wavelengths": 0.114, "birefringence_at_589_nm": 0.137, "abbe_number": 26, "onset_of_direct_absorption_at_1_per_μm_eV": 4.15, "onset_above_band_gap_eV": 0.02, "onset_of_direct_absorption_at_10_per_μm_eV": 4.35, "direct_absorption_at_589_nm_per_μm": 0, "efficiency_of_an_ideal_solar_cell_0.5_μm_thick_by_direct_absorption_percent": 0.0}, "ground_state": {"method": "r²SCAN+rVV10", "program": "dft", "energy_above_hull_meV_per_atom": 146, "magnetic_order": "none"}, "notes_on_the_results": {"notes": ["Every transition is moved up by 0.89 eV, which makes the least direct gap 4.15 eV, as in HSE06. The band gap in HSE06 is 4.13 eV, and without phonons nothing is absorbed between the two.", "The transition across r²SCAN+rVV10's least direct gap, at the zone-boundary point k = (1, 0, 0), is weak: its Kane energy 2|p|²/m is 0.02 eV, as a mean over polarisations. The first transition at that point whose mean Kane energy is 1 eV or more lies 0.27 eV higher.", "Some polarisation reaches 1 per μm at 4.15 eV, and at 4.33 eV all of them do, a spread of 0.18 eV. The first polarisation lies at 7° from c and the last nearly perpendicular to the bc plane, 87° apart.", "Up to 11 eV, the mean ε₂, smoothed by 0.1 eV, has peaks of 2.2 at 4.5 eV, 2.4 at 5.7 eV, 3.5 at 6.5 eV and 1.5 at 7.7 eV.", "The remaining notes are on the crystal's structure and ground state.", "Its volume ends 6% smaller than in the measured structure from which it began. The calculation leaves out thermal and zero-point expansion."]}, "run_times": {"this_property": ["HSE06 single point with band energies (78 atoms, 12 k-points, bands at 3 k-points): 49 s on 32 vCPUs (Intel Xeon).", "r²SCAN+rVV10 single point with independent-particle optics (78 atoms, 32 k-points, 16-point k-mesh for the optics, 275 bands, k·p interpolation between the k-points): 95 s on 16 vCPUs (Intel Xeon).", "r²SCAN+rVV10 single point with independent-particle optics (78 atoms, 32 k-points, 1 k-point for the optics, 105 empty bands): 65 s on 16 vCPUs (Intel Xeon).", "Together these used 69 vCPU-minutes."]}}